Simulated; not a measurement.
{"formula": "Na3BiO4", "space_group": "P2/c", "property": "lattice thermal conductivity", "of": {"temperature_K": 600}, "method": {"name": "the phonons' Boltzmann equation with three-phonon, four-phonon and isotope scattering, and wave-like tunnelling between branches, on forces from r²SCAN", "program": "The DFT code, phono3py 4.13 and FourPhonon 1.3, with our own scripts for the force constants", "known_error": "In our test of r²SCAN near 300 K on 7 crystals with such strongly damped phonons, it was typically a factor of 1.4 from the measured value, and mostly too low."}, "notes": ["The conductivity is a mean over directions, for the perfect lattice as it is at 0 K, whether or not that survives to this temperature.", "The force constants were fitted to the forces in 86 randomly displaced supercells, with Born charges found by perturbation theory with r²SCAN.", "The strongest bonds set the cubic forces' share, which says little of a loosely held atom.", "The carriers' medians are weighted by the heat that each mode carries, and that of the free path needn't be the product of the other two. These medians follow whichever modes still carry the heat, so more scattering can raise them.", "Branches are counted from the lowest at each wavevector.", "The phonons' mesh has 441 wavevectors, and a listed mode's share of the heat is that of all its equivalent wavevectors together. The modes nearest Γ also stand for the longer waves that the mesh misses, so their shares, and those of the lowest frequencies, depend on the mesh. The four-phonon rates are sampled at random, so the lifetime and share of a mode that is scattered mostly that way can be far off.", "Tunnelling between branches is in the conductivity, and is left out of the shares of the heat and of the medians.", "An element's sites are numbered in the order in which the structure lists them.", "Wavevectors q are in the reciprocal axes of the conventional cell.", "The vibrations are calculated without spin–orbit coupling, which can shift them with such heavy atoms.", "The remaining notes are on the crystal's structure and ground state.", "The gap in r²SCAN is typically 20 to 30% too narrow, by our tests."], "caution": "Some of these results are doubtful; see the notes after them.", "values": {"conductivity_W_per_m_K": 1.6, "conductivity_by_axis_W_per_m_K": {"a": 1.6, "b": 1.3, "c": 1.8}, "isotopically_pure_conductivity_W_per_m_K": 1.6, "conductivity_in_100_nm_grains_W_per_m_K": 1.4, "conductivity_by_axis_within_one_100_nm_grain_W_per_m_K": {"a": 1.4, "b": 1.1, "c": 1.6}, "frequency_below_which_heat_is_carried_in_100_nm_grains_cm-1": {"50%": 59, "90%": 381}, "percent_of_heat_by_the_lowest_three_branches_in_100_nm_grains": 72, "lattice_thermal_diffusivity_mm2_per_s": 0.51, "isochoric_heat_capacity_MJ_per_m3_K": 3.05, "heat_carriers": {"median_free_path_nm": 9.7, "median_speed_km_per_s": 2.7, "median_lifetime_ps": 3.5, "percent_of_heat_capacity_that_carries_half_the_heat": 0.57}, "frequency_below_which_heat_is_carried_cm-1": {"50%": 52, "90%": 319}, "percent_of_heat_by_frequency_cm-1": {"0 to 50": 47, "50 to 100": 31, "100 to 150": 2, "150 to 200": 3, "200 to 250": 3, "250 to 300": 3, "300 to 350": 2, "350 to 400": 1, "400 to 450": 2, "450 to 500": 2, "over 500": 4}, "percent_of_heat_by_branch": {"1": 15, "2": 42, "3": 20, "4": 1, "5": 0, "6": 0, "7 to 48": 22}, "modes_that_carry_the_most_heat": [{"branch": 2, "at": "q = (1/7, 1/7, 0)", "equivalent_wavevectors": 4, "frequency_cm-1": 35, "speed_km_per_s": 3.0, "lifetime_ps": 23, "percent_of_heat": 5.2}, {"branch": 2, "at": "q = (1/7, 0, −1/9)", "equivalent_wavevectors": 2, "frequency_cm-1": 28, "speed_km_per_s": 3.0, "lifetime_ps": 31, "percent_of_heat": 4.3}, {"branch": 2, "at": "q = (0, 1/7, 0)", "equivalent_wavevectors": 2, "frequency_cm-1": 22, "speed_km_per_s": 3.0, "lifetime_ps": 28, "percent_of_heat": 3.5}, {"branch": 3, "at": "q = (0, 0, 1/9)", "equivalent_wavevectors": 2, "frequency_cm-1": 36, "speed_km_per_s": 5.0, "lifetime_ps": 10, "percent_of_heat": 3.3}, {"branch": 2, "at": "q = (0, 1/7, 1/9)", "equivalent_wavevectors": 4, "frequency_cm-1": 30, "speed_km_per_s": 3.0, "lifetime_ps": 16, "percent_of_heat": 3.3}, {"branch": 1, "at": "q = (1/7, 0, −1/9)", "equivalent_wavevectors": 2, "frequency_cm-1": 26, "speed_km_per_s": 2.9, "lifetime_ps": 19, "percent_of_heat": 2.5}, {"branch": 2, "at": "q = (1/7, 1/7, 1/9)", "equivalent_wavevectors": 4, "frequency_cm-1": 45, "speed_km_per_s": 2.8, "lifetime_ps": 13, "percent_of_heat": 2.1}, {"branch": 3, "at": "q = (1/7, 0, 0)", "equivalent_wavevectors": 2, "frequency_cm-1": 41, "speed_km_per_s": 4.5, "lifetime_ps": 6.3, "percent_of_heat": 2.1}], "heat_capacity_weighted_anharmonic_linewidth_percent_of_frequency": 7.5, "that_linewidth_without_four_phonon_scattering_percent": 3.8, "cubic_forces_at_classical_thermal_displacements_percent_of_harmonic": 26, "four_phonon_percent_of_heat_carrying_phonons_scattering": 18, "tunnelling_percent_of_conductivity": 27}, "structure": {"cell": {"a": 5.839, "b": 6.676, "c": 5.652, "beta": 109.81}, "sites": [["Na", "2e", 0, 0.1023, 0.25], ["Na", "2e", 0, 0.6292, 0.25], ["Na", "2f", 0.5, 0.8816, 0.25], ["Bi", "2f", 0.5, 0.363, 0.25], ["O", "4g", 0.2646, 0.1538, 0.0315], ["O", "4g", 0.2913, 0.3989, 0.5012]], "relaxed_in": "r²SCAN", "starting_structure": "a measured one from the Crystallography Open Database"}, "ground_state": {"method": "r²SCAN", "program": "dft", "energy_above_hull_meV_per_atom": 0, "magnetic_order": "none"}, "notes_on_the_results": {"notes": ["The conductivity would be 22% higher without four-phonon scattering, and unchanged in the relaxation-time approximation.", "Our own correction for the longest sound waves, which phono3py's mesh samples poorly, gives 11% of the conductivity.", "The grains' walls are taken to scatter every phonon. The conductivity in grains includes 0.42 W/(m K) of tunnelling, which was calculated again with the walls' scattering added to the modes' widths. The values by axis within one grain include tunnelling.", "Tunnelling isn't calculated again for the mean values without four-phonon scattering and with one isotope of each element, but is held at 0.42 W/(m K).", "By the fitted force constants, the lowest optical mode at Γ is 90 cm⁻¹, with 77% of its kinetic energy on Bi and 16% on Na; and the lowest mode of the waves that double the cell, at q = (0, 1/2, 0), is 52 cm⁻¹, with 73% of its kinetic energy on Bi and 18% on O (11% on O2). A mode can be low because its atoms are heavy, so these shares needn't show which atom is held most loosely.", "At 600 K its phonons are strongly damped. Heat then also shifts their frequencies, which is left out, and can change the value by a third or more.", "A separate calculation of its harmonic spectrum, by frozen waves, found no imaginary mode at its own wavevectors.", "The remaining notes are on the crystal's structure and ground state.", "Learned potentials relaxed some other structures of this formula and put them higher, and DFT didn't calculate them, so one may still be lower."]}, "run_times": {"this_property": ["Drawing of randomly displaced supercells: 2 s on 4 vCPUs (AMD EPYC).", "r²SCAN single point, 84 runs: from 9 s (64 atoms, 2×2×2 k-mesh) to 29 s (80 atoms, 18 k-points) on 16 vCPUs, summing to 21 min.", "r²SCAN single point, 6 runs (48 atoms): from 20 s (2×2×2 k-mesh) to 27 s (9 k-points) on 4 vCPUs (AMD EPYC), summing to 2.2 min.", "r²SCAN DFPT permittivity and Born charges with their ground state (16 atoms, 72 k-points, further k-points of its own for the field's response): 43 s on 16 vCPUs (AMD EPYC).", "phono3py and FourPhonon, phonon Boltzmann transport with three-phonon scattering and randomly sampled four-phonon processes, after a fit of force constants to given forces (16 atoms, 441 three-phonon q-points): 6.1 min on 16 vCPUs (AMD EPYC).", "Together these used 7.6 vCPU-hours."]}}